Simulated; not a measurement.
{"film": "Ru", "face": "Ru(0001)", "precursor": "[RuCl2(CO)3]2", "co_reactants": ["AlH3(N(CH3)3)"], "about": "A calculated cycle of thermal atomic layer deposition (ALD), in growth on one face of the film itself, so it says nothing of nucleation on another material. Its values are calculated, and use a measurement only where they say so. The precursor and the process may never have been tried, and volatility wasn't calculated. * marks an adsorbed species, (g) a gas and (s) a solid. Formulas show which atoms are joined, and no multiple bonds.", "caveat": "In rev-vdW-DF2's tests of this slab with Cl, CO and an adatom, a finer k-mesh than the energies' moved an energy of adsorption by up to 0.01 eV (0.5%), a wider cell (where the site was the same) by 0.01 eV (0.6%), and more held layers by 0.07 eV (3.3%), where the percentages are of those energies' mean size.", "series": ["Thermal ALD on Ru(0001) with AlH3(N(CH3)3), in which the metal's precursor changes", "Thermal ALD on Ru(0001) from [RuCl2(CO)3]2, in which the co-reactant changes", "Thermal ALD from [RuCl2(CO)3]2 and AlH3(N(CH3)3), in which the film or its face changes"], "conditions": "[RuCl2(CO)3]2 at 10 Pa for 2 s, then AlH3(N(CH3)3) at 100 Pa for 10 s, each followed by 5 s in vacuum. Single RuCl2(CO)3 units are in equilibrium with larger molecules, which are taken to land as such units with no barrier.", "method": {"slab": "The slab was cut from the crystal at rev-vdW-DF2's lattice (a = 2.711, c = 4.276 Å), and is 6.4 Å thick, with its lowest 50% of atoms held.", "dft": "Plane-wave PAW DFT in our DFT code. Each adsorbed fragment and each step was calculated alone on a slab about 11 to 14 Å wide. Learned potentials proposed poses and paths, and rev-vdW-DF2 gave the structures and the adsorbates' harmonic vibrations. r²SCAN+rVV10, optB88-vdW and RPBE are single points on those. optB88-vdW is close kin to rev-vdW-DF2, so their agreement shows little. RPBE has no dispersion, and can leave a molecule unbound on those structures, which acts as a false barrier to its landing, so its kinetics means little for bulky precursors.", "network": "The steps were listed by rule: the loss of each ligand, the scissions of small fragments, chosen transfers of H and of ligands, and the ways to volatile products. A step outside that list may be faster. A metal complex or silane that any of our cycles doses is taken only in the pose in which it lands, even where a step makes it on the face. Some have a form that is lower by 0.2 to about 2 eV, so such a step can be far too slow. A larger ligand breaks down only by the one or two routes that a rough search with the learned potential PET-MAD found easiest, and takes H in one order. That choice matters: for one Ru precursor, adding other cycles' carbon fragments cut the growth 7 to 600 times, and the precursor's own deposition thousands of times. The co-reactant by itself runs on all this cycle's steps, which depend on the precursor's ligands, so its own deposit, and whether growth counts as self-limited, can differ greatly between cycles on one face.", "rates": "Harmonic transition-state theory, on the adsorbates' own modes less a saddle's lowest, with those under 50 cm⁻¹ raised to that, and ideal gases with their full entropy. There's no tunnelling, and equivalent paths count once. Diffusion and a molecule's landing in its adsorbed state are assumed to have no barrier. An atom joins or leaves a solid, with no barrier, as a bare adatom. On a flat face a lone one usually lies well above the solid, so the last ligand may leave more easily at a real step or island. A metal atom can also do so with one of the face's O, as at a kink, and in a further run with one halogen. Either can give etching, which may or may not be real. Where DFT's layers of a compound film's own elements, or of Al or Zn, gather into islands, atoms also pass straight between those and the solids, which can speed etching as well as growth, though a step's values are a lone adatom's. Other atoms first have to leave theirs.", "simulation": "Our own mean-field rate equations, with 15 sites a nm² and nothing fitted to measurements, ran from the clean face for up to 100 cycles. Residues can go on building up for thousands, so even a growth that isn't marked as still changing may later fall, or stop. By-products never return, one with a metal, Si or B but no C or H leaves no faster than its vapour pressure in that functional allows (where it isn't also a reactant, and the calculated solids and 100 Pa of O2 can make it up; RPBE's is often many powers of ten above the others', and can give false etching), and the face keeps its structure. In a cycle, residues stay on top and block the face, and a solid that their chemical potentials favour is only noted. The precursor was also run by itself, on the steps that all its cycles on this face share, and once more with its metal's carbides, nitrides, oxides and phosphides free to grow and one atomic layer of the film within reach. Any carbon of its own can also become graphite, with no barrier, in a third such run, and in no other. In those three its own O, and its N except on a nitride, are crowded as its other fragments are. No other solid has a surface of its own, so the model can miss the growth of an oxide that ends a real window. The cycles ended sooner only where they repeated exactly, or were very slow to integrate. Any others are marked as still changing if their deposit varied by over 5% plus 0.005 atoms a nm² in the last 30, unless they swing. A swing's mean can depend on the time steps. Bare foreign adatoms that are under 1e-20 a site name no solid, unless the face also holds islands of them, or bare carbon chains. A gas whose solids weren't calculated is assumed to have another halide's vapour pressure: RuCl3 takes RuI3's. In rev-vdW-DF2 at 300 °C, 37 pairs of one metal's like chlorides, bromides and iodides, of which at least one was under 100 Pa, differed by a mean 0.8 powers of ten (6% of the free energy of vaporisation), and Mo's and Rh's fluorides by up to 4.", "crowding": "A fragment's binding weakens as in DFT's layers of it, or of one with the same two or more atoms other than H, and steeply beyond the densest, which a small cell can make too sharp for a large ligand. Any other, and NH3, is raised by the layer's spreading pressure times its van der Waals footprint, and if it's volatile by at most its binding. Any attraction in DFT's layers is left out, unless single atoms gather into islands. A gas with a calculated vapour pressure counts as volatile above 1e-4 Pa, a sharp switch that can itself start or stop the growth. Only this cycle's own layers lend their curves, so another cycle on this face may crowd the same fragment differently. A molecule that may lie on top of the layer takes almost no room, so one that evaporates slowly can pile up past a layer. A metal complex's saddle is raised as its reactants are, and any other by the mean of its two sides. There are no hydrogen bonds between unlike species, so NH3 and H2O are hindered too much. In 5678 of our rev-vdW-DF2 calculations of a fragment or a saddle in a layer of another, made after this rule was chosen, the mean rise was 0.52 eV, and 0.80 eV by this rule, whose mean error was 0.50 eV (77% of the rises' mean size). 40% of those layers were of O, CO, Cl or F, and 75% on pure metals. A full layer can jam, since a step's products need their whole size in it, which can give a false lack of growth. Growth can be very sensitive to those sizes: making one residue 7% smaller cut one cycle's a hundredfold, and giving fragments that differ only in H their own sizes, in place of one, moved some onsets by over 200 K, in several functionals alike. The model also assumes that H crowds only H, that bare metal atoms crowd only each other, that a co-reactant's own O, N, halogen, Si, B, Al or Zn species crowd only each other (but for O beside a halide or oxide precursor), and that all the rest crowd each other. In DFT's layers those groups do crowd each other. The assumption stands in for a real layer's defects and for reactions on top of it, so the groups' amounts can add up to more than a real face holds. One further run has a single group. Where a layer was calculated in two cells, and its lone fragment binds more strongly in the wider one than in the narrower, that gain is left out, as is any smaller repulsion. Once off its Al, the alane's amine is crowded with the precursor's residues, on its own layer's curve, but is raised by at most its binding."}, "checks_against_measurements": ["This model missed our pass mark against published processes (70% of each outcome right, and temperatures within 50 K, better than guessing their median and 75% in order). So did an earlier version, whose cases guided its changes. It ran at its own doses, on flat faces, and is fitted to no case, but wasn't built blind to any. Growth counted, self-limited or not, at any temperature that the paper tried, unless one foreign solid stayed favoured. The figures are rev-vdW-DF2's. Its new cases are too few for a pass. Of 6 processes that grew the metal, it grew it in 3, but all of those are just old cases with one more dose. In 6 that grew an oxide or a nitride, it grew no metal, but nothing else either. For 7 precursors, its temperatures of decomposition were a mean 219 K from the published ones (42% of the absolute temperature; +162 K with its sign), or 120 K (23%; +40 K) if their carbon can become graphite, against 85 K for guessing their median. Many of the published ones are only upper bounds, and one is disputed. On the old cases, which are no test of the changes, it grew the metal in 19 of the 24 that did (RPBE in 4, and rev-vdW-DF2 in 2 if every adsorbate crowds every other), and wrongly in 3 of the 11 that didn't. It was off by 78 K (16%; +58 K) in 18 lowest reported temperatures of growth, against 47 K for guessing, and by 267 K (50%; +255 K) in 8 of decomposition, or 126 K (24%; +37 K) with graphite, against 86 K. Temperatures outside 50 to 650 °C count as those ends, and without graphite 9 of the 15 precursors didn't decompose below 650 °C. Most of the processes that grew the metal burn the ligands of Ru, Rh or Ir, and none confirms the model's growth from a chloride, or of a silicide or an aluminide.", "Against the tabulated enthalpies of 26 whole reactions of 12 precursors (halides, carbonyls and RuO₄), for each molecule of precursor, the mean absolute error was 1.57 eV (47% of the mean size) in rev-vdW-DF2, 1.59 (47%) in r²SCAN+rVV10, 1.94 (57%) in optB88-vdW and 1.76 (52%) in RPBE. Every one was too far uphill in every method, so the methods' spread doesn't show this error. VASP repeated three of them in all but RPBE, and was a further 0.05 to 0.36 eV uphill (2% to 13% of the error). In rev-vdW-DF2, 93 differences between them of over 0.3 eV (5.1 on average) were 15% off, and 95% had the right sign. So rev-vdW-DF2 missed our pass mark (0.5 eV and 15%). For 3 that burn two precursors' ligands, the mean absolute error was 5.53 eV (8.9% of the mean size) in rev-vdW-DF2, 4.46 (7.1%) in r²SCAN+rVV10, 5.67 (9.1%) in optB88-vdW and 4.88 (7.8%) in RPBE. So rev-vdW-DF2 missed our pass mark (the same).", "Against 15 barriers of small molecules on Ru, Rh, Ir and NiAl, derived from measurements (three are those of functionals that match molecular beams, one of them RPBE), the mean absolute error was 0.41 eV (46% of the mean size) in rev-vdW-DF2, 0.50 (55%) in r²SCAN+rVV10, 0.35 (39%) in optB88-vdW and 0.16 (18%) in RPBE. On average rev-vdW-DF2 put the 7 from the gas 0.56 eV (77%) too low, the 5 splittings on the surface 0.29 eV (31%) too low and the 3 recombinations 0.28 eV (22%) too high. In rev-vdW-DF2, 29 differences between them of over 0.2 eV (0.87 on average) were 58% off, and 86% had the right sign. So rev-vdW-DF2 missed our pass mark (0.2 eV and 25%, with differences under 50% off and 85% right in sign). RPBE met it. Trends between faces are barely tested. No measured case had a halogen, a precursor or a large ligand, or was on Mo or a silicide.", "Against 9 binding energies of H, O and small molecules on Ru, Rh and Ir, derived from measurements, the mean absolute error was 0.33 eV (29% of the mean size) in rev-vdW-DF2, 0.49 (43%) in r²SCAN+rVV10, 0.33 (29%) in optB88-vdW and 0.29 (25%) in RPBE. In rev-vdW-DF2, all of them were too strong. RPBE's error is mostly that of NH₃ and two alkanes, which it binds too weakly or not at all. In rev-vdW-DF2, 7 differences between them of over 0.2 eV (0.61 on average) were 25% off, and 100% had the right sign. So rev-vdW-DF2 missed our pass mark (0.2 eV and 25%, with differences under 50% off and 85% right in sign). Trends between faces are barely tested. No measured case had a halogen, a precursor or a large ligand, or was on Mo or a compound."], "this_network": {"fragments": 96, "steps": {"with a saddle": 144, "with no saddle on their lowest proposed path": 6, "with an estimated top": 7, "dropped, since a fragment of theirs falls apart by itself": 1, "left out for want of a value": 1}, "layers": 20, "left_out": ["NH3* + Cl* → NH2* + HCl*"]}, "how_steps_are_given": "Each functional's list is the reaction energy and the barrier (electronic, in eV), and log10 of the rate constant per second at 200, 300 and 400 °C. All are for the bare face, and count from reactants that lie apart, so crowding changes them. A rate is the constant times each reactant's coverage, and a landing's is for one site at its dose's pressure. The bonds and the prefactor are rev-vdW-DF2's, and the prefactor goes with the electronic barrier at 300 °C. The lists of fastest steps rank only scissions, chosen transfers and desorption, and not additions or most other reverse steps, which may be faster.", "cycle": {"simulation": "rev-vdW-DF2's at 75 °C", "outcome": "growth; the co-reactant by itself, from the clean face, goes on depositing its own metal", "its last cycle's balance for each Ru atom, to two figures, without traces but with side reactions, which an endless supply of gas can make huge": "0.5 [RuCl2(CO)3]2(g) + 0.72 AlH3(N(CH3)3)(g) → Ru(s) + 0.56 AlCl3(g) + 0.16 AlHCl2(g) + 0.72 N(CH3)3(g) + 3 CO(g) + H2(g)", "doubt": "For its gases to leave at 75 °C, the model's crowding has to weaken their binding: AlCl3's by at least 1.1 eV. On a real face they may stay, or react in another way.", "route": "One closed route along that cycle's net flows, for one unit of Ru. Others run beside it, so its net reaction needn't be the balance.", "net": {"reaction": "1/2 [RuCl2(CO)3]2(g) + 2/3 AlH3(N(CH3)3)(g) → Ru(s) + 2/3 AlCl3(g) + 2/3 N(CH3)3(g) + 3 CO(g) + H2(g)", "electronic energy, and free energy at 200, 300 and 400 °C with each gas at 1 bar, in eV": {"rev-vdW-DF2": [1.18, -1.9, -2.48, -3.06], "r²SCAN+rVV10": [1.42, -1.65, -2.24, -2.82], "optB88-vdW": [1.23, -1.84, -2.43, -3.01], "RPBE": [0.58, -2.5, -3.08, -3.66]}, "agreement": "The functionals agree on the sign at 300 °C, where they differ by up to 0.84 eV, or 33% of its mean size.", "by_other_methods": {"about": "Enthalpy at 298 K, partly from measurement. The gases and the solid's free atoms are in each method, in Gaussians, with rev-vdW-DF2's vibrations. The atoms condense by their elements' measured enthalpies of sublimation (CRC Handbook, 2000), and a compound forms from its elements in rev-vdW-DF2. It has no spin–orbit coupling, whose lowering of a heavy atom would put deposition further downhill. No rate or simulation uses it. Against the tabulated enthalpies of 12 reductions of gaseous halides and oxides by H₂, the mean absolute error was 0.46 eV (20% of the mean size) in ωB97M-V, 0.55 (23%) in ωB97M(2) and 0.35 (15%) in CCSD(T). So ωB97M-V missed our pass mark (0.5 eV and 15%). On the 26 reactions by which the slabs' methods were checked, the mean absolute error was 0.72 eV (21% of the mean size) in ωB97M-V, 0.85 (25%) in ωB97M(2) and 0.32 (9.4%) in CCSD(T). On the 3 that burn ligands, the mean absolute error was 1.68 eV (2.7% of the mean size) in ωB97M-V, 1.68 (2.7%) in ωB97M(2) and 0.32 (2.1%) in CCSD(T) (on the 1 that gave a value). No scored case had Rh or Ir.", "enthalpy_at_25_°C_eV": {"CCSD(T)": 0.08, "ωB97M-V": -0.25, "ωB97M(2)": 0.55}}}, "doses": [{"dose": "[RuCl2(CO)3]2", "sum": "1/2 [RuCl2(CO)3]2(g) → Ru(s) + 3 CO(g) + 2 Cl*", "steps": [{"step": "[RuCl2(CO)3]2(g) → 2 RuCl2(CO)3*", "times": "1/2", "rev-vdW-DF2": [-7.79, 0.0, 3.6, 3.4, 2.5], "r²SCAN+rVV10": [-8.65, 0.0, 3.6, 3.5, 3.3], "optB88-vdW": [-7.53, 0.0, 3.6, 3.5, 2.9], "RPBE": [-4.23, 0.0, 0.7, -1.3, -2.7]}, {"step": "RuCl2(CO)3* → RuCl2(CO)2* + CO*", "note": "In DFT further bonds parted beyond its top.", "rev-vdW-DF2": [-0.64, 0.2, 10.5, 10.9, 11.1], "r²SCAN+rVV10": [-0.75, 0.15, 11.0, 11.3, 11.5], "optB88-vdW": [-0.64, 0.2, 10.5, 10.9, 11.1], "RPBE": [-0.65, 0.19, 10.6, 11.0, 11.2], "bonds_at_the_saddle": "Ru–C 3.13 Å", "log10_prefactor": 12.7}, {"step": "RuCl2(CO)2* → RuCl2(CO)* + CO*", "rev-vdW-DF2": [0.32, 0.51, 8.2, 9.2, 9.8], "r²SCAN+rVV10": [0.33, 0.54, 7.9, 8.9, 9.6], "optB88-vdW": [0.36, 0.52, 8.2, 9.1, 9.8], "RPBE": [0.26, 0.52, 8.1, 9.1, 9.7], "bonds_at_the_saddle": "Ru–C 3.18 Å", "log10_prefactor": 13.7}, {"step": "RuCl2(CO)* → RuCl2* + CO*", "rev-vdW-DF2": [-0.4, 0.15, 11.1, 11.4, 11.7], "r²SCAN+rVV10": [-0.45, 0.12, 11.4, 11.7, 11.9], "optB88-vdW": [-0.48, 0.1, 11.7, 11.9, 12.1], "RPBE": [-0.68, 0.0, 12.7, 12.7, 12.8], "bonds_at_the_saddle": "Ru–C 2.41 Å", "log10_prefactor": 12.7}, {"step": "RuCl2* → RuCl* + Cl*", "rev-vdW-DF2": [-0.32, 0.3, 9.5, 10.0, 10.4], "r²SCAN+rVV10": [-0.29, 0.32, 9.3, 9.9, 10.3], "optB88-vdW": [-0.29, 0.33, 9.2, 9.8, 10.2], "RPBE": [-0.48, 0.38, 8.6, 9.3, 9.8], "bonds_at_the_saddle": "Ru–Cl 3.02 Å", "log10_prefactor": 12.7}, {"step": "RuCl* → Ru* + Cl*", "rev-vdW-DF2": [-0.14, 0.43, 7.8, 8.6, 9.1], "r²SCAN+rVV10": [-0.18, 0.39, 8.2, 8.9, 9.4], "optB88-vdW": [-0.07, 0.47, 7.3, 8.2, 8.8], "RPBE": [0.21, 0.77, 4.1, 5.5, 6.5], "bonds_at_the_saddle": "Ru–Cl 2.69 Å", "log10_prefactor": 12.3}, {"step": "CO* → CO(g)", "times": "3", "rev-vdW-DF2": [2.03, 2.03, -5.3, -1.7, 0.8], "r²SCAN+rVV10": [2.22, 2.22, -7.3, -3.4, -0.6], "optB88-vdW": [1.99, 1.99, -4.8, -1.3, 1.1], "RPBE": [1.65, 1.65, -1.2, 1.7, 3.7], "log10_prefactor": 16.2}, {"step": "Ru* → Ru(s)", "reaction_energy_eV": {"rev-vdW-DF2": -1.34, "r²SCAN+rVV10": -1.37, "optB88-vdW": -1.26, "RPBE": -1.24}}]}, {"dose": "AlH3(N(CH3)3)", "sum": "2/3 AlH3(N(CH3)3)(g) + 2 Cl* → 2/3 AlCl3(g) + 2/3 N(CH3)3(g) + H2(g)", "steps": [{"step": "AlH3(N(CH3)3)(g) → AlH3(N(CH3)3)*", "times": "2/3", "rev-vdW-DF2": [-4.16, 0.0, 4.9, 4.9, 4.9], "r²SCAN+rVV10": [-4.76, 0.0, 4.9, 4.9, 4.9], "optB88-vdW": [-3.97, 0.0, 4.9, 4.9, 4.9], "RPBE": [-3.03, 0.0, 4.9, 4.9, 4.9]}, {"step": "AlH3(N(CH3)3)* → AlH2(N(CH3)3)* + H*, with no saddle by assumption", "times": "2/3", "note": "Many starts of AlH3(N(CH3)3)* fell apart as they relaxed on the learned potential PET-MAD, so the simulation lets it split and rejoin with no saddle, beside any path that has one. DFT didn't test that.", "reaction_energy_eV": {"rev-vdW-DF2": -0.02, "r²SCAN+rVV10": 0.0, "optB88-vdW": 0.01, "RPBE": -0.02}}, {"step": "AlH2(N(CH3)3)* → AlH(N(CH3)3)* + H*", "times": "2/3", "rev-vdW-DF2": [-0.03, 0.1, 12.8, 13.0, 13.1], "r²SCAN+rVV10": [-0.01, 0.12, 12.7, 12.8, 13.0], "optB88-vdW": [0.01, 0.13, 12.6, 12.8, 12.9], "RPBE": [-0.03, 0.11, 12.7, 12.9, 13.0], "bonds_at_the_saddle": "Al–H 2.55 Å", "log10_prefactor": 13.9}, {"step": "AlH(N(CH3)3)* → Al(N(CH3)3)* + H*", "times": "2/3", "rev-vdW-DF2": [-0.06, 0.08, 13.0, 13.1, 13.1], "r²SCAN+rVV10": [-0.04, 0.09, 12.8, 12.9, 13.1], "optB88-vdW": [-0.02, 0.1, 12.8, 12.9, 13.0], "RPBE": [-0.05, 0.09, 12.8, 13.0, 13.1], "bonds_at_the_saddle": "Al–H 2.52 Å", "log10_prefactor": 13.8}, {"step": "Al(N(CH3)3)* → Al* + N(CH3)3*", "times": "2/3", "rev-vdW-DF2": [0.3, 1.13, 1.9, 3.9, 5.3], "r²SCAN+rVV10": [0.31, 1.29, 0.2, 2.5, 4.1], "optB88-vdW": [0.3, 1.09, 2.4, 4.3, 5.7], "RPBE": [0.93, 1.17, 1.5, 3.6, 5.1], "bonds_at_the_saddle": "Al–N 3.32 Å", "log10_prefactor": 13.9}, {"step": "N(CH3)3* → N(CH3)3(g)", "times": "2/3", "rev-vdW-DF2": [1.3, 1.3, 3.8, 6.1, 7.6], "r²SCAN+rVV10": [1.56, 1.56, 1.1, 3.9, 5.7], "optB88-vdW": [1.35, 1.35, 3.3, 5.7, 7.3], "RPBE": [0.08, 0.08, 13.0, 13.1, 13.1], "log10_prefactor": 17.5}, {"step": "Al* + Cl* → AlCl*", "times": "2/3", "rev-vdW-DF2": [-0.09, 0.47, 8.1, 9.0, 9.6], "r²SCAN+rVV10": [-0.08, 0.52, 7.6, 8.6, 9.2], "optB88-vdW": [-0.19, 0.43, 8.6, 9.3, 9.9], "RPBE": [-0.59, 0.37, 9.1, 9.8, 10.3], "bonds_at_the_saddle": "Al–Cl 2.66 Å", "log10_prefactor": 13.1}, {"step": "AlCl* + Cl* → AlCl2*", "times": "2/3", "rev-vdW-DF2": [0.47, 0.52, 7.2, 8.2, 8.9], "r²SCAN+rVV10": [0.49, 0.53, 7.1, 8.1, 8.8], "optB88-vdW": [0.39, 0.46, 7.9, 8.7, 9.3], "RPBE": [0.34, 0.43, 8.2, 9.0, 9.5], "bonds_at_the_saddle": "Al–Cl 2.49 Å", "log10_prefactor": 12.7}, {"step": "AlCl2* + Cl* → AlCl3*", "times": "2/3", "note": "Its lowest proposed path had no saddle. Any further barrier is the height of a pose on that path over the lowest one.", "rev-vdW-DF2": [0.38, 0.38, 8.9, 9.7, 10.3], "r²SCAN+rVV10": [0.37, 0.37, 9.0, 9.7, 10.1], "optB88-vdW": [0.29, 0.29, 9.8, 10.3, 10.6], "RPBE": [0.29, 0.3, 9.3, 9.9, 10.2], "log10_prefactor": 13.0}, {"step": "AlCl3* → AlCl3(g)", "times": "2/3", "rev-vdW-DF2": [2.33, 2.33, -7.7, -3.6, -0.7], "r²SCAN+rVV10": [2.68, 2.68, -11.5, -6.7, -3.4], "optB88-vdW": [2.3, 2.3, -7.5, -3.4, -0.6], "RPBE": [1.16, 1.16, 4.7, 6.6, 8.0], "log10_prefactor": 16.9}, {"step": "2 H* → H2*, with no saddle by assumption", "note": "Many starts of H2* fell apart as they relaxed on the learned potential PET-MAD, so the simulation lets it split and rejoin with no saddle, beside any path that has one. DFT didn't test that.", "reaction_energy_eV": {"rev-vdW-DF2": 0.71, "r²SCAN+rVV10": 0.77, "optB88-vdW": 0.67, "RPBE": 0.66}}, {"step": "H2* → H2(g)", "rev-vdW-DF2": [0.52, 0.52, 9.1, 9.9, 10.5], "r²SCAN+rVV10": [0.69, 0.69, 7.3, 8.5, 9.3], "optB88-vdW": [0.44, 0.44, 9.9, 10.6, 11.1], "RPBE": [0.28, 0.28, 11.6, 12.0, 12.3], "log10_prefactor": 14.5}]}]}, "competing_reactions": {"fastest_steps_of_each_reactant_and_ligand": {"RuCl2(CO)3*": [{"step": "RuCl2(CO)3* → RuCl(CO)3* + Cl*", "note": "In DFT further bonds parted beyond its top.", "rev-vdW-DF2": [-0.9, 0.03, 12.0, 12.1, 12.1], "r²SCAN+rVV10": [-1.03, 0.02, 12.1, 12.1, 12.1], "optB88-vdW": [-0.8, 0.03, 12.0, 12.0, 12.1], "RPBE": [-0.64, 0.01, 12.2, 12.2, 12.2], "bonds_at_the_saddle": "Ru–Cl 3.18 Å", "log10_prefactor": 12.3}, {"step": "RuCl2(CO)3* → RuCl2(CO)2* + CO*", "values": "as above"}, {"step": "RuCl2(CO)3* + AlH2* → RuCl(CO)3* + AlH2Cl*", "rev-vdW-DF2": [-1.19, 0.25, 10.0, 10.4, 10.7], "r²SCAN+rVV10": [-1.39, 0.27, 9.7, 10.2, 10.6], "optB88-vdW": [-1.12, 0.22, 10.2, 10.6, 10.9], "RPBE": [-1.28, 0.21, 10.4, 10.8, 11.0], "bonds_at_the_saddle": "Ru–Cl 3.44 Å, Cl–Al 2.59 Å", "log10_prefactor": 12.6}, {"step": "RuCl2(CO)3* → RuCl2(CO)3(g)", "rev-vdW-DF2": [4.84, 4.84, -33.4, -24.5, -18.3], "r²SCAN+rVV10": [5.38, 5.38, -39.2, -29.3, -22.4], "optB88-vdW": [4.75, 4.75, -32.5, -23.7, -17.6], "RPBE": [2.7, 2.7, -10.6, -5.7, -2.3], "log10_prefactor": 18.0}], "AlH3(N(CH3)3)*": [{"step": "AlH3(N(CH3)3)* → AlH2(N(CH3)3)* + H*", "rev-vdW-DF2": [-0.02, 0.1, 13.0, 13.1, 13.1], "r²SCAN+rVV10": [0.0, 0.11, 12.9, 13.0, 13.1], "optB88-vdW": [0.01, 0.12, 12.8, 12.9, 13.1], "RPBE": [-0.02, 0.12, 12.8, 13.0, 13.1], "bonds_at_the_saddle": "Al–H 2.52 Å", "log10_prefactor": 14.0}, {"step": "AlH3(N(CH3)3)* → AlH2(N(CH3)3)* + H*, with no saddle by assumption", "values": "as above"}, {"step": "AlH3(N(CH3)3)* → AlH3* + N(CH3)3*", "rev-vdW-DF2": [0.56, 1.38, 0.0, 2.5, 4.2], "r²SCAN+rVV10": [0.62, 1.58, -2.2, 0.7, 2.7], "optB88-vdW": [0.52, 1.28, 1.1, 3.3, 4.9], "RPBE": [0.96, 1.2, 1.9, 4.0, 5.5], "bonds_at_the_saddle": "Al–N 3.50 Å", "log10_prefactor": 14.6}, {"step": "AlH3(N(CH3)3)* → AlH3(N(CH3)3)(g)", "rev-vdW-DF2": [4.16, 4.16, -26.1, -18.5, -13.2], "r²SCAN+rVV10": [4.76, 4.76, -32.4, -23.8, -17.7], "optB88-vdW": [3.97, 3.97, -24.0, -16.8, -11.7], "RPBE": [3.03, 3.03, -14.0, -8.5, -4.7], "log10_prefactor": 18.1}], "CO*": [{"step": "CO* → CO(g)", "values": "as above"}, {"step": "CO* → C* + O*", "rev-vdW-DF2": [-0.25, 2.03, -8.7, -5.1, -2.5], "r²SCAN+rVV10": [-0.44, 2.07, -9.1, -5.4, -2.8], "optB88-vdW": [-0.18, 2.13, -9.8, -5.9, -3.2], "RPBE": [0.21, 2.42, -12.9, -8.5, -5.4], "bonds_at_the_saddle": "C–O 1.77 Å", "log10_prefactor": 12.8}], "N(CH3)3*": [{"step": "N(CH3)3* → CH3N(CH2)CH3* + H*", "rev-vdW-DF2": [-0.4, 0.64, 7.4, 8.4, 9.0], "r²SCAN+rVV10": [-0.47, 0.66, 7.2, 8.2, 8.9], "optB88-vdW": [-0.24, 0.75, 6.2, 7.4, 8.2], "RPBE": [-0.15, 0.77, 6.0, 7.2, 8.1], "bonds_at_the_saddle": "C–H 1.51 Å", "log10_prefactor": 14.0}, {"step": "N(CH3)3* → N(CH3)3(g)", "values": "as above"}]}, "the_precursor_alone": {"about": "One dose and purge of the precursor on the clean face at 400 °C, in rev-vdW-DF2's simulation.", "gases_given_off_less_taken_up_per_nm2": {"CO(g)": 67, "RuCl2(CO)3(g)": -22, "Cl2(g)": 18, "[RuCl2(CO)3]2(g)": -0.29, "RuCl3(g)": 0.028}, "left_on_each_nm2": {"Cl*": 7.8}, "doubt": "For its gases to leave at 400 °C, the model's crowding has to weaken their binding: Cl2's by at least 2.9 eV. On a real face they may stay, or react in another way.", "one_of_its_routes": "RuCl2(CO)3(g) → Ru(s) + Cl2(g) + 3 CO(g)", "steps": [{"step": "RuCl2(CO)3(g) → RuCl2(CO)3*", "rev-vdW-DF2": [-4.84, 0.0, 1.3, 2.9, 3.6], "r²SCAN+rVV10": [-5.38, 0.0, 0.2, 2.0, 3.1], "optB88-vdW": [-4.75, 0.0, 0.9, 2.5, 3.5], "RPBE": [-2.7, 0.0, 3.7, 3.7, 3.6]}, {"step": "RuCl2(CO)3* → RuCl2(CO)2* + CO*", "values": "as above"}, {"step": "RuCl2(CO)2* → RuCl2(CO)* + CO*", "values": "as above"}, {"step": "RuCl2(CO)* → RuCl2* + CO*", "values": "as above"}, {"step": "RuCl2* → RuCl* + Cl*", "values": "as above"}, {"step": "RuCl* → Ru* + Cl*", "values": "as above"}, {"step": "CO* → CO(g)", "times": "3", "values": "as above"}, {"step": "2 Cl* → Cl2(g)", "note": "No minimum was found for Cl2*, whose pieces stand for it.", "rev-vdW-DF2": [5.22, 5.22, -38.9, -29.4, -22.7], "r²SCAN+rVV10": [5.78, 5.78, -44.9, -34.3, -26.9], "optB88-vdW": [5.14, 5.14, -38.1, -28.7, -22.1], "RPBE": [4.19, 4.19, -28.0, -20.4, -15.0], "log10_prefactor": 16.5}, {"step": "Ru* → Ru(s)", "values": "as above"}]}, "by_thermodynamics": {"about": "Each reactant's most favourable overall reaction by itself or with the film, whatever its rate, among the calculated solids and this network's gases, by rev-vdW-DF2's free energy at 300 °C.", "[RuCl2(CO)3]2": {"reaction": "[RuCl2(CO)3]2(g) → 2 Ru(s) + 3 C(s) + 3 CO2(g) + 2 Cl2(g)", "electronic energy, and free energy at 200, 300 and 400 °C with each gas at 1 bar, in eV": {"rev-vdW-DF2": [2.17, -0.09, -0.54, -0.97], "r²SCAN+rVV10": [2.83, 0.57, 0.13, -0.3], "optB88-vdW": [2.59, 0.33, -0.11, -0.54], "RPBE": [2.49, 0.23, -0.21, -0.65]}, "agreement": "The functionals disagree on the sign at 300 °C, where they differ by up to 0.67 eV, or 271% of its mean size."}, "AlH3(N(CH3)3)": {"reaction": "AlH3(N(CH3)3)(g) → AlN(s) + 3 CH4(g)", "electronic energy, and free energy at 200, 300 and 400 °C with each gas at 1 bar, in eV": {"rev-vdW-DF2": [-4.87, -5.97, -6.21, -6.44], "r²SCAN+rVV10": [-5.29, -6.39, -6.63, -6.86], "optB88-vdW": [-4.94, -6.04, -6.27, -6.5], "RPBE": [-4.98, -6.09, -6.32, -6.55]}, "agreement": "The functionals agree on the sign at 300 °C, where they differ by up to 0.42 eV, or 7% of its mean size."}}, "decomposition_in_the_gas": {"method": "Single points in Gaussian bases in our DFT code, on PBE0-D3(BJ) structures, for the single steps that a search with the learned potential OrbMol-v2 found likeliest. Saddles have transition-state theory's rates, and bonds that break without one a ceiling, from rejoining at every collision. The rates are for 10 Pa of the vapour in 100 Pa of N2, and are forward ones alone, so less is lost where the products rejoin. Surfaces, chains and routes of several steps aren't counted, and can be far faster. Against 5 measured rates of silanes' and aluminium alkyls' eliminations at high pressure, the rates were off by a mean factor of 18.1 in ωB97M-V, 19.8 in PBE0-D3(BJ) and 86.0 in r²SCAN-D4. As free-energy barriers, in ωB97M-V, 8 differences between them of over 0.2 eV (0.68 on average) were 29% off, and 100% had the right sign. So ωB97M-V missed our pass mark (tenfold, with differences under 50% off and 85% right in sign). No transition metal's rate was checked, nor the slowing at low pressure. These rates aren't in the simulation.", "[RuCl2(CO)3]2": {"fastest_at_400_°C": "Ru2Cl4(CO)6 → Ru2Cl4(CO)5 + CO", "doubts": ["Some of these results are doubtful; see the notes after them."], "log10 of a ceiling on the calculated channels' forward rate per second at 200, 300 and 400 °C": {"ωB97M-V": [6.9, 6.8, 6.8], "PBE0-D3(BJ)": [6.9, 6.8, 6.4], "r²SCAN-D4": [6.8, 6.8, 6.2], "ωB97M(2)": [6.9, 6.8, 6.8], "CCSD(T)": [6.9, 6.8, 6.8]}, "note": "The rate also counts the bridged molecule's own channels, which fade as it splits, so it can fall with temperature.", "notes_on_the_results": {"doubts": ["The splitting of Ru2Cl4(CO)6 isn't counted as decomposition. In ωB97M-V, under 0.1% of the formula units in 10 Pa are single RuCl2(CO)3 at 100 °C, and 6.03% at 400 °C. The total lacks their reactions with each other, and the oligomers' own channels, but for a neutral ligand's loss."]}}, "AlH3(N(CH3)3)": {"fastest_at_400_°C": "AlH3(N(CH3)3) → AlH3 + N(CH3)3", "log10 of a ceiling on the calculated channels' forward rate per second at 200, 300 and 400 °C": {"ωB97M-V": [2.3, 4.2, 5.3], "PBE0-D3(BJ)": [2.3, 4.2, 5.3], "r²SCAN-D4": [2.0, 4.1, 5.2], "ωB97M(2)": [2.2, 4.2, 5.3], "CCSD(T)": [2.1, 4.1, 5.3]}}}}, "simulated_growth": {"about": "Simulated every 25 °C. Growth is the metal's atoms a nm² in the last cycle, and counts from 0.15. It's unlimited, as in chemical vapour deposition, if it's over 30 or if a dose of the precursor by itself still deposits over a quarter as much after 200 to 1,900 s of it, on the shared steps, which lack any traps or routes that this cycle's add. That deposit may then still be changing, by tenfold or more. What one reactant deposits otherwise is named at about that share, and etching is a net loss of the metal. Such rates assume an endless supply of gas. Self-limited growth needn't be saturated, since the cycle may clear the residues that stop a reactant by itself. A window is where growth is self-limited, the metal's share of the deposit is within 9 at.% of the film's, the precursor doesn't go on depositing with its residues, and no foreign solid is named. One is named only if it's favoured at the end of every dose (in unlimited growth, of the precursor's), among the elements and the incomplete set of compounds, nearly all binary, that were calculated. The face also has to hold over one atom a nm² of each of its foreign elements, even if only in whole ligands, so a solid may be favoured within a window too. Of several, the one that gains most for each of its atoms is named, though another may be more stable. Where the cycles swing, and no solid passes that test in all of them, one that passes it in over half of them is named. All four functionals put every checked deposition from a halide, a carbonyl or RuO4 too far uphill, by about half of its enthalpy's mean size, so a lack of growth, or etching, may be false even where they agree.", "doubt": "The precursor's carbon has no sink in the model's main runs, so any that stays shuts the face, and limits the growth by assumption. A lack of deposition by the precursor alone, or a window's upper end, is therefore no sign that it's stable. In the other limit, if its carbon can also become graphite with no barrier, which may be too easy, the precursor alone first goes on depositing at 300 °C in rev-vdW-DF2. Only bare C atoms and chains become graphite, so any other fragments can jam the face, and delay that by over 100 K. No calculated solid limits how fast AlHCl2 can leave, so that volatility is assumed. AlCl or RuCl3 (which is assumed to be as volatile as RuI3) leaves as fast as its vapour pressure in the model allows at 175 to 225 and 425 to 475 °C in rev-vdW-DF2; 275 to 550 °C in r²SCAN+rVV10; 150 to 225 and 425 to 525 °C in optB88-vdW. That rate is an upper bound, and the pressure can be several powers of ten off, so any etching, onset or end of growth there is unsure. At 175 °C in rev-vdW-DF2; 300 °C in r²SCAN+rVV10; 175 °C in optB88-vdW the cycles don't settle, but swing, and their mean is given. Such swings need the model's uniform layer, and may not be real. Near or below the simulated amounts of AlCl*, DFT's layers rebuild the face or react, so their saturation is unsure, and a real face may go on reacting.", "rev-vdW-DF2": {"outcomes": {"50 °C": "no growth of Ru, with solid AlCl3 favoured", "75 °C": "growth; the co-reactant by itself, from the clean face, goes on depositing its own metal", "100 °C": "growth, with solid Al2O3 favoured; the co-reactant by itself, from the clean face, goes on depositing its own metal", "125 °C": "growth, with solid C favoured; the co-reactant by itself, from the clean face, goes on depositing its own metal", "150 °C": "no growth of Ru, with solid C favoured; the co-reactant by itself, from the clean face, goes on depositing its own metal", "175 °C": "growth, off the film's composition, with solid C favoured; the co-reactant by itself, from the clean face, goes on depositing its own metal", "200 to 225 °C": "the cycles deposit an excess of the co-reactant's metal, off the film's composition, with solid Ru2Al3 favoured; the co-reactant by itself, from the clean face, goes on depositing its own metal", "250 to 650 °C": "unlimited growth, off the film's composition, with solid C favoured; the co-reactant by itself, from the clean face, goes on depositing its own metal"}, "°C": [100, 150, 200, 250, 300, 350, 400], "Ru in a cycle": [5.3, 0.017, 3.2, 46, 46, 44, 46], "Al in a cycle": [0, -0.034, 58, 34000, 280000, 1600000, 7300000], "Ru from the precursor alone, with no sink for its carbon": [0, 0, 0, 0.019, 0.3, 2.7, 18], "Ru from the precursor alone, if its residues can form solids, and its carbon graphite, with no barrier": [0, 0, 0, 0.019, 0.3, 2.7, 18], "atoms from AlH3(N(CH3)3) alone, in one dose after a long exposure of the clean face": [2.5, 120, 2800, 35000, 280000, 1600000, 7300000], "where_the_layer_swings_from_cycle_to_cycle_so_that_the_last_ones'_mean_is_given": "175 °C", "C left in broken ligands by its first dose": [0, 0, 0, 0, 0, 0, 0], "at_50_°C_where_the_cycles_give_no_growth": {"left_on_each_nm2": {"Cl*": 6.1, "H*": 4.1, "Al(N(CH3)3)*": 3.4, "CO*": 0.97}}}, "r²SCAN+rVV10": {"outcomes": {"50 °C": "no growth of Ru, with solid AlCl3 favoured", "75 to 100 °C": "no growth of Ru", "125 °C": "growth; the co-reactant by itself, from the clean face, goes on depositing its own metal", "150 to 175 °C": "growth, with solid C favoured; the co-reactant by itself, from the clean face, goes on depositing its own metal", "200 to 225 °C": "no growth of Ru, with solid C favoured; the co-reactant by itself, from the clean face, goes on depositing its own metal", "250 to 275 °C": "no growth of Ru, with solid AlN favoured; the co-reactant by itself, from the clean face, goes on depositing its own metal", "300 °C": "the cycles deposit an excess of the co-reactant's metal, off the film's composition, with solid C favoured; the co-reactant by itself, from the clean face, goes on depositing its own metal", "325 to 350 °C": "the cycles deposit an excess of the co-reactant's metal, off the film's composition, with solid Ru2Al3 favoured; the co-reactant by itself, from the clean face, goes on depositing its own metal", "375 to 650 °C": "unlimited growth, off the film's composition, with solid C favoured; the co-reactant by itself, from the clean face, goes on depositing its own metal"}, "°C": [100, 150, 200, 250, 300, 350, 400], "Ru in a cycle": [0.036, 3.3, 0, 0, 1.8, 10, 47], "Al in a cycle": [0, 0, 0, -0.0081, 360, 72000, 450000], "Ru from the precursor alone, with no sink for its carbon": [0, 0, 0, 0, 0.011, 0.17, 1.4], "Ru from the precursor alone, if its residues can form solids, and its carbon graphite, with no barrier": [0, 0, 0, 0, 0.011, 0.17, 1.4], "atoms from AlH3(N(CH3)3) alone, in one dose after a long exposure of the clean face": [0, 1.6, 38, 880, 10000, 80000, 450000], "where_the_layer_swings_from_cycle_to_cycle_so_that_the_last_ones'_mean_is_given": "300 °C", "C left in broken ligands by its first dose": [0, 0, 0, 0, 0, 0, 0], "at_100_°C_where_the_cycles_give_no_growth": {"left_on_each_nm2": {"Cl*": 7.8, "H*": 4.5, "Al(N(CH3)3)*": 2.6, "AlH3(N(CH3)3)*": 0.78}, "most_limiting_step": "Al(N(CH3)3)* → Al* + N(CH3)3*, in the dose and purge of AlH3(N(CH3)3). Its barrier on the bare face is 1.29 eV. Made ten times faster both ways, it raises the growth a few cycles later from 0.036 to 0.27, the most of 13 tried that pile up no residue. Over the last 20 of 200 more cycles the mean growth is 0.14 with that haste, and 0.037 without."}}, "optB88-vdW": {"outcomes": {"50 °C": "no growth of Ru, with solid AlCl3 favoured", "75 °C": "growth, with solid AlN favoured; the co-reactant by itself, from the clean face, goes on depositing its own metal", "100 °C": "growth, with solid C favoured; the co-reactant by itself, from the clean face, goes on depositing its own metal", "125 to 150 °C": "no growth of Ru, with solid C favoured; the co-reactant by itself, from the clean face, goes on depositing its own metal", "175 °C": "the cycles deposit an excess of the co-reactant's metal, off the film's composition, with solid C favoured; the co-reactant by itself, from the clean face, goes on depositing its own metal", "200 °C": "the cycles deposit an excess of the co-reactant's metal, off the film's composition, with solid Al2O3 favoured; the co-reactant by itself, from the clean face, goes on depositing its own metal", "225 to 650 °C": "unlimited growth, off the film's composition, with solid C favoured; the co-reactant by itself, from the clean face, goes on depositing its own metal"}, "°C": [100, 150, 200, 250, 300, 350, 400], "Ru in a cycle": [18, 0.058, 5.7, 46, 45, 44, 46], "Al in a cycle": [0, 0, 500, 88000, 700000, 3800000, 11000000], "Ru from the precursor alone, with no sink for its carbon": [0, 0, 0, 0.0072, 0.14, 1.5, 12], "Ru from the precursor alone, if its residues can form solids, and its carbon graphite, with no barrier": [0, 0, 0, 0.0072, 0.14, 1.5, 12], "atoms from AlH3(N(CH3)3) alone, in one dose after a long exposure of the clean face": [9.7, 420, 8500, 97000, 710000, 3800000, 11000000], "still_changing_in_the_last_cycle": "150 °C", "earlier_cycles_that_did_grow_where_the_last_doesn't,_if_ten_or_more": {"50 °C": 74}, "where_the_layer_swings_from_cycle_to_cycle_so_that_the_last_ones'_mean_is_given": "175 °C", "C left in broken ligands by its first dose": [0, 0, 0, 0, 0, 0, 0], "at_50_°C_where_the_cycles_give_no_growth": {"left_on_each_nm2": {"Cl*": 4.5, "H*": 3.8, "Al(N(CH3)3)*": 3.3, "CO*": 1.1}}}, "RPBE": {"outcomes": {"50 °C": "no growth of Ru, with solid AlCl3 favoured", "75 °C": "self-limited growth", "100 to 125 °C": "growth, with solid C favoured; the co-reactant by itself, from the clean face, goes on depositing its own metal", "150 °C": "unlimited growth; the co-reactant by itself, from the clean face, goes on depositing its own metal", "175 to 250 °C": "unlimited growth, off the film's composition; the co-reactant by itself, from the clean face, goes on depositing its own metal", "275 to 650 °C": "unlimited growth, off the film's composition, with solid C favoured; the co-reactant by itself, from the clean face, goes on depositing its own metal"}, "°C": [100, 150, 200, 250, 300, 350, 400], "Ru in a cycle": [2.2, 38, 38, 38, 39, 41, 41], "Al in a cycle": [0, 0, 1000, 15000, 130000, 810000, 3800000], "Ru from the precursor alone, with no sink for its carbon": [0, 0, 0, 0, 0.038, 0.3, 1.9], "Ru from the precursor alone, if its residues can form solids, and its carbon graphite, with no barrier": [0, 0, 0, 0, 0.038, 0.3, 1.9], "atoms from AlH3(N(CH3)3) alone, in one dose after a long exposure of the clean face": [0.73, 43, 1100, 15000, 130000, 810000, 3800000], "C left in broken ligands by its first dose": [0, 0, 0, 0, 0, 0, 0], "at_50_°C_where_the_cycles_give_no_growth": {"left_on_each_nm2": {"Cl*": 6.9, "Al(N(CH3)3)*": 3.4}, "most_limiting_step": "Al(N(CH3)3)* → Al* + N(CH3)3*, in the dose and purge of AlH3(N(CH3)3). Its barrier on the bare face is 1.17 eV. Made ten times faster both ways, it raises the growth a few cycles later from 0.011 to 0.11, the most of 15 tried that pile up no residue. Over the last 20 of 200 more cycles the mean growth is 0.11 with that haste, and 0.011 without."}}, "rev-vdW-DF2, if every adsorbate crowds every other": {"50 °C": "no growth of Ru, with solid AlCl3 favoured", "75 °C": "self-limited growth, with solid RuAl favoured", "100 °C": "self-limited growth, with solid AlN favoured", "125 to 150 °C": "no growth of Ru", "175 °C": "self-limited growth, with solid C favoured", "200 to 650 °C": "no growth of Ru, with solid Ru2Al3 favoured"}, "rev-vdW-DF2, if a metal atom can join or leave the film with one halogen, as at a kink": {"50 °C": "no growth of Ru, with solid AlCl3 favoured", "75 °C": "growth; the co-reactant by itself, from the clean face, goes on depositing its own metal", "100 to 125 °C": "growth, with solid C favoured; the co-reactant by itself, from the clean face, goes on depositing its own metal", "150 °C": "no growth of Ru, with solid C favoured; the co-reactant by itself, from the clean face, goes on depositing its own metal", "175 °C": "growth, off the film's composition, with solid C favoured; the co-reactant by itself, from the clean face, goes on depositing its own metal", "200 to 225 °C": "the cycles deposit an excess of the co-reactant's metal, off the film's composition, with solid Ru2Al3 favoured; the co-reactant by itself, from the clean face, goes on depositing its own metal", "250 to 650 °C": "unlimited growth, off the film's composition, with solid C favoured; the co-reactant by itself, from the clean face, goes on depositing its own metal"}}, "one_simulated_cycle": {"about": "Cycle 31 of rev-vdW-DF2's simulation at 75 °C, on each nm². Only the largest amounts are given.", "doses": [{"dose": "[RuCl2(CO)3]2", "gases_given_off_less_taken_up": {"CO(g)": 1.4, "[RuCl2(CO)3]2(g)": -0.3, "N(CH3)3(g)": 0.14, "H2(g)": 0.081}, "left_after_its_purge": {"Cl*": 6.1, "H*": 4.0, "Al(N(CH3)3)*": 3.1, "CO*": 1.4, "RuCl2(CO)3*": 0.23, "AlCl3*": 0.19}}, {"dose": "AlH3(N(CH3)3)", "gases_given_off_less_taken_up": {"H2(g)": 0.52, "AlH3(N(CH3)3)(g)": -0.43, "CO(g)": 0.4, "AlCl3(g)": 0.34, "N(CH3)3(g)": 0.29, "AlHCl2(g)": 0.096}, "left_after_its_purge": {"Cl*": 5.8, "H*": 4.0, "Al(N(CH3)3)*": 3.2, "CO*": 1.7, "AlH(N(CH3)3)*": 0.14}}]}, "simulated_window_up_to_400_°C": {"rev-vdW-DF2": "none", "r²SCAN+rVV10": "none", "optB88-vdW": "none", "RPBE": "75 °C", "agreement": "The functionals disagree on whether there is one.", "rev-vdW-DF2, if every adsorbate crowds every other": "none", "rev-vdW-DF2, if the steps whose tops weren't found have no barrier": "none", "rev-vdW-DF2, if a metal atom can join or leave the film with one halogen, as at a kink": "none", "what the precursor's own deposition leaves of each window if its carbon can also become graphite with no barrier": {"RPBE": "75 °C"}, "solids_within_a_cycle": "At 75 °C rev-vdW-DF2 favours solid AlN after AlH3(N(CH3)3), by 0.72 eV an atom. The model keeps such atoms on top, for another dose to remove, so a real film may be less pure, or that solid."}}